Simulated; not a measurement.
{"formula": "Ti3NbSn2N2", "space_group": "P3m1", "property": "orbital make-up of the electronic states", "method": {"name": "r²SCAN, with Löwdin's projections of the states", "program": "our DFT code", "known_error": "In our tests on 61 crystals, our DFT code and VASP agreed within 0.05 eV on a centre and 1 point on a share nine times in ten, but another choice of orbitals often changes a share by 10 to 60% of itself, and typically moves a centre by 0.1 eV, or by 0.3 for an early metal's d and 0.7 for a metal's p."}, "notes": ["Our DFT code projects the states on free atoms' orbitals, made orthogonal by Löwdin's method, and our own script averages over energy, so counts and shares are approximate.", "A shell's centre is the mean energy of the middle 80% of its filled states, over all its element's atoms, and its marks are the means around their 10% and 90% points. Its count includes its share of the bonds, so a formally empty shell has one too.", "What a shell has below the lowest energy that is counted, as in the 2s bands of N, O and F, is left out, so its count can be short.", "Energies are from the Fermi level, and states are counted down to −12 eV, or −17 for Sn 5s. A shell may have gaps between its marks, so its centre is a mean and needn't be a level. Weight in a distant band can pull a mark far out, and the centre too.", "Densities of states are of both spins, and are converged to about 5%, except beside narrow peaks and in dips. Those at the Fermi level are averaged over about 0.1 eV, so beside a steep edge they take in its tail.", "The rest of the states lies in shells that aren't named, such as most elements' outer s, or in no orbital, as between the atoms. Most metals' empty p shells aren't projected on, so their neighbours' counts and shares take in part of that weight.", "These states are calculated without spin–orbit coupling, which would split Sn 5p."], "structure": {"cell": {"a": 3.177, "c": 13.493}, "sites": [["Ti", "1a", 0, 0, 0], ["Ti", "1a", 0, 0, 0.3415], ["Ti", "1b", "1/3", "2/3", 0.495], ["Nb", "1b", "1/3", "2/3", 0.8377], ["Sn", "1a", 0, 0, 0.6655], ["Sn", "1b", "1/3", "2/3", 0.171], ["N", "1c", "2/3", "1/3", 0.4181], ["N", "1c", "2/3", "1/3", 0.9284]], "relaxed_in": "r²SCAN", "starting_structure": "a calculated one from the Open Quantum Materials Database"}, "values": {"filled_shells": {"Ti 3d": {"electrons_per_atom": 2.8, "centre_eV": -2.66, "lower_mark_eV": -6.2, "upper_mark_eV": -0.3}, "Nb 4d": {"electrons_per_atom": 4.0, "centre_eV": -3.03, "lower_mark_eV": -6.7, "upper_mark_eV": -0.5}, "Sn 5s": {"electrons_per_atom": 1.4, "centre_eV": -7.98, "lower_mark_eV": -10.9, "upper_mark_eV": -3.6}, "Sn 5p": {"electrons_per_atom": 2.8, "centre_eV": -3.75, "lower_mark_eV": -8.3, "upper_mark_eV": -1.4}, "N 2p": {"electrons_per_atom": 4.1, "centre_eV": -5.82, "lower_mark_eV": -6.8, "upper_mark_eV": -4.5}}, "states_at_the_fermi_level_per_eV_per_atom": 0.58, "mean_states_per_eV_per_atom_in_ranges_from_the_fermi_level": {"−1.5 to 0 eV": 0.43, "−0.3 to 0 eV": 0.59, "0 to 0.3 eV": 0.49, "0 to 1.5 eV": 0.72}, "shares_at_the_fermi_level_percent": {"Ti 3d": 68, "Nb 4d": 15, "Sn 5p": 9, "N 2p": 3, "Sn 5s": 1, "the rest": 3}, "states_at_the_fermi_level_per_eV_per_atom_of_its_element": {"Ti 3d": 1.04, "Nb 4d": 0.68, "Sn 5s": 0.032, "Sn 5p": 0.22, "N 2p": 0.074}}, "ground_state": {"method": "r²SCAN", "program": "our DFT code", "energy_above_hull_meV_per_atom": 76, "magnetic_order": "none"}, "notes_on_the_results": {"notes": ["Within 1.5 eV of the Fermi level the density of states, per eV and atom and averaged over about 0.1 eV, is highest (1.00) at +0.80 eV. Within 1.5 eV of the Fermi level it is lowest (0.29) at −1.25 eV."]}, "run_times": {"this_property": ["Our DFT code, r²SCAN single point with density of states (8 atoms, 507 k-points, 2,880-point k-mesh for the density of states): 45 s on 16 vCPUs (Intel Xeon)."]}}